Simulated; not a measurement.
{"property": "XPS core-level shifts at a defect", "host": "Hf₀.₅Zr₀.₅O₂ in hafnia's polar orthorhombic form, with Hf and Zr in alternate (001) planes", "formula": "HfZrO4", "space_group": "Pc", "defect": "Sc on a site of Hf next to Ta on a site of Hf", "symbol": "Sc_Hf–Ta_Hf(0)", "charge": 0, "series": ["Core-level shifts of Sc in Hf₀.₅Zr₀.₅O₂ in hafnia's polar orthorhombic form, with Hf and Zr in alternate (001) planes", "Core-level shifts of Ta in Hf₀.₅Zr₀.₅O₂ in hafnia's polar orthorhombic form, with Hf and Zr in alternate (001) planes", "Core-level shifts of the host's atoms around a guest on a site of Hf next to Ta on a site of Hf in Hf₀.₅Zr₀.₅O₂ in hafnia's polar orthorhombic form, with Hf and Zr in alternate (001) planes"], "method": "Every value is calculated by DFT, and not measured, in the plane-wave PAW program VASP 6.6.1. The cell has 144 sites, on a lattice from r²SCAN in our DFT code, with one mean-value k-point, a cutoff of 410 eV and the PAW files Hf_sv_GW, O, Sc_sv, Ta_pv and Zr_sv. The start is the lowest state of this charge in an earlier search of many sites, shapes and spins, in r²SCAN and HSE06. Its relaxation is in the meta-GGA r²SCAN, as a closed shell. That state's bonds, charges and core levels are used to choose at most three atoms, within 5.5 Å of the defect. On that structure, r²SCAN, the screened hybrid HSE06 and the GGA PBEsol give each one's binding energy as the difference of two total energies (ΔSCF), without and with a whole core hole. Its electron leaves the cell, the valence electrons relax, and the atoms and the other core electrons are held. The hole has no spin, and there is no spin–orbit coupling. Such an energy holds a constant of the PAW file, so only its shift is given, from a reference in the same supercell. Our own code aligns each cell with the perfect one by its far atoms' core levels, and takes out the potential of a charged defect's images, as Kumagai and Oba's point charges (Phys. Rev. B 89, 195205) in the crystal's calculated static permittivity. Bader charges are from critic2, with the smooth valence density summed in the whole density's basins, so they can differ from all-electron ones. The warm-ups start from neutral atoms' density, which in a charged cell draws a harmless warning from VASP's mixer (BRMIX).", "definitions": "A positive shift is to a higher binding energy. It's that between two peaks of one sample, with one Fermi level, in the limit of few defects. A defect that moves the Fermi level also moves all the peaks together, which isn't counted. A charged defect's own potential is counted, with no screening by free carriers or by a nearby defect of the other sign. The initial-state part is from the Kohn–Sham core level in the ground state, and the screening part is the rest, which is negative where the electrons screen the hole better than at the reference. The final state is the one that an SCF with a closed shell reached, and there are no satellites, widths or intensities. Few atoms lie beside a dilute defect, so a shift doesn't show that its peak could be seen. A small v is a vacancy.", "lab_check": "This method missed its lab check, whose mark was a mean miss of 25%. On 36 shifts of a host's atom with one or two known bonds changed, r²SCAN's mean miss was 0.63 eV, or 56% of the measured shifts' mean size (59% in HSE06 and 52% in PBEsol). Of the 34 that were measured at 0.3 eV or more, it gave 33 the right sign and 1 almost no shift, but it gave the smaller shift of Si–H in silicon the wrong sign. All are lines of O, C, Si, Ge or As, so no metal's line was checked, and none was measured at a lone defect in a bulk crystal. They are of the same bond at a surface, at an interface or in a film, where its strain, screening and charge differ. Our shift was too large in 13 of the 14 where our defect was charged (mostly O–H), and too small in 15 of the 22 where it was neutral. On 6 shifts between two forms of a guest, mostly in heavily doped or implanted samples, r²SCAN's mean miss was 2.55 eV (89%), with every sign right. Most of that miss is from two shifts in SiO₂ between forms of opposite charge, which it made about 2.5 times too large.", "known_error": "In our tests in r²SCAN, a cell about twice as large moved 35 shifts at 16 charged defects by a mean 0.02 eV (1.5% of their mean size) and at most 0.08, and 12 shifts at 6 neutral ones by a mean 0.04 eV (6%) and at most 0.15, at a deep defect in silicon. A cutoff of 600 eV with harder PAW files for the light elements moved 20 shifts by a mean 0.01 eV (0.7%). Like atoms' core levels in the perfect cells differ by up to 0.04 eV, and mostly by under 0.01, so a shift of under 0.1 eV means little. Searching 61 defects again, with three times the random moves, found a lower state at 7 of their 183 stable charges (4%).", "notes": ["In our test on one pair of gas molecules, the frozen core of this PAW file for Ta made the Ta 4f shift 16% larger than all-electron ΔSCF's in PySCF."], "lines": [{"line": "Sc 2p", "atom": "Sc1", "which": "the defect's own Sc", "neighbours_in_r²SCAN": "7 O at 2.06 to 2.42 Å", "Bader_charge_in_r²SCAN_e": 2.12, "against": "the line of Sc_Hf(-1) in the same crystal", "shift_eV": {"r²SCAN": 0.16, "HSE06": 0.16, "PBEsol": 0.15}, "agreement_between_methods": "The three methods agree on the sign. They span 0.01 eV, or 6% of their mean size.", "parts_in_r²SCAN_eV": {"initial_state": 0.14, "screening": 0.02}, "alignment_and_images_included_in_r²SCAN_eV": 0.08, "reference_sites_in_r²SCAN": [{"neighbours": "7 O at 2.07 to 2.33 Å", "Bader_charge_e": 2.12}]}, {"line": "Ta 4f", "atom": "Ta2", "which": "the defect's own Ta", "neighbours_in_r²SCAN": "7 O at 1.94 to 2.21 Å", "Bader_charge_in_r²SCAN_e": 2.94, "against": "the line of Ta_Hf(+1) in the same crystal", "shift_eV": {"r²SCAN": -0.19, "HSE06": -0.2, "PBEsol": -0.18}, "agreement_between_methods": "The three methods agree on the sign. They span 0.02 eV, or 11% of their mean size.", "parts_in_r²SCAN_eV": {"initial_state": -0.2, "screening": 0.01}, "alignment_and_images_included_in_r²SCAN_eV": -0.2, "reference_sites_in_r²SCAN": [{"neighbours": "7 O at 1.93 to 2.21 Å", "Bader_charge_e": 2.94}]}, {"line": "O 1s", "atom": "O4", "which": "the O whose bonds the defect changes most, or one of several such, which is on or near a site of its own, 2.0 Å from the nearest part of the defect", "neighbours_in_r²SCAN": "1 Ta at 2.00 Å, 2 Zr at 2.12 to 2.25 Å and 1 Sc at 2.42 Å", "Bader_charge_in_r²SCAN_e": -1.28, "against": "the line of O on the same kind of site in the perfect crystal", "shift_eV": {"r²SCAN": 0.13, "HSE06": 0.14, "PBEsol": 0.11}, "shift_from_the_mean_line_of_all_its_sites_eV": {"r²SCAN": 0.35, "HSE06": 0.38, "PBEsol": 0.34}, "agreement_between_methods": "The three methods agree on the sign. They span 0.03 eV, or 24% of their mean size.", "parts_in_r²SCAN_eV": {"initial_state": 0.23, "screening": -0.1}, "alignment_and_images_included_in_r²SCAN_eV": -0.12, "reference_sites_in_r²SCAN": [{"share": 0.25, "neighbours": "2 Hf at 2.12 to 2.24 Å and 2 Zr at 2.15 to 2.26 Å", "Bader_charge_e": -1.34, "shift_from_the_mean_eV": 0.21}, {"is_this_atom's": true, "share": 0.25, "neighbours": "2 Hf at 2.13 to 2.25 Å and 2 Zr at 2.13 to 2.26 Å", "Bader_charge_e": -1.34, "shift_from_the_mean_eV": 0.23}, {"share": 0.25, "neighbours": "2 Hf at 2.04 to 2.13 Å and 1 Zr at 2.17 Å", "Bader_charge_e": -1.32, "shift_from_the_mean_eV": -0.22}, {"share": 0.25, "neighbours": "2 Zr at 2.04 to 2.16 Å and 1 Hf at 2.13 Å", "Bader_charge_e": -1.32, "shift_from_the_mean_eV": -0.22}]}], "structure_in_r²SCAN": {"shape": "One Sc lies on a 7-fold site of Hf, with 7 O at 2.06 to 2.42 Å. One Ta lies on a 7-fold site of Hf, with 7 O at 1.94 to 2.21 Å. Those two atoms are 3.56 Å apart.", "largest_force_eV_per_Å": 0.02, "triplet_above_the_closed_shell_at_this_structure_and_k_point_eV": 4.43, "nearest_and_most_shifted_atoms": {"columns": "atom, x, y and z (Å from the defect's middle), Bader charge (e), and initial-state shift (eV; O 1s, Sc 2p and Ta 4f) from its own site in the perfect crystal, or for one of the defect's own atoms from its reference", "rows": ["Sc1 1.325 -1.186 0.020 +2.12 +0.14", "Ta2 -1.324 1.186 -0.020 +2.94 -0.20", "O3 -2.199 2.786 -0.679 -1.27 +0.52", "O4 -0.386 -0.057 -1.270 -1.28 +0.23", "O5 -2.669 0.258 1.216 -1.31 +0.30", "O6 -0.848 2.179 1.714 -1.29 +0.25", "O7 0.361 -2.823 -0.776 -1.33 -0.22", "O8 0.366 2.192 -0.665 -1.30 +0.26", "O9 1.830 -2.155 1.855 -1.32 -0.16", "O10 3.044 -2.210 -0.772 -1.32 -0.18", "O11 -0.118 -0.131 1.220 -1.32 -0.04", "O12 2.358 0.220 -1.279 -1.35 -0.23", "O13 -2.912 0.245 -1.235 -1.32 +0.13", "O14 2.561 0.223 1.276 -1.33 -0.16", "O15 -0.815 -2.856 1.796 -1.32 +0.00", "O16 -3.461 2.916 1.814 -1.32 +0.01"]}, "references": {"Sc_Hf(-1)": "One Sc lies on a 7-fold site of Hf, with 7 O at 2.07 to 2.33 Å.", "Ta_Hf(+1)": "One Ta lies on a 7-fold site of Hf, with 7 O at 1.93 to 2.21 Å."}, "primitive_cell_Å": ["0.0000 5.0511 0.0000", "-0.0077 0.0000 5.0781", "5.2654 0.0000 -0.0080"], "supercell_matrix": [[-2, 1, -1], [1, -2, -1], [-1, -2, 1]], "nearest_image_Å": 12.5}, "run_times": ["r²SCAN relaxation in VASP, with core levels and a triplet's single point, 3 runs (144 atoms): 953 to 1,598 s each on 16 vCPUs (AMD EPYC, Intel Xeon).", "r²SCAN relaxation of the perfect cell in VASP, with core levels (144 atoms): 748 s on 16 vCPUs (AMD EPYC).", "r²SCAN single point in VASP, and its Bader charges in critic2, 4 runs (144 atoms): 243 to 354 s each on 16 vCPUs (AMD EPYC, Intel Xeon).", "r²SCAN single points without a core hole and with each, in VASP, from a semilocal warm-up, 4 runs (144 atoms): 476 to 1,599 s each on 16 vCPUs (AMD EPYC).", "HSE06 single point without a core hole, in VASP, from a semilocal warm-up, 4 runs (144 atoms): 1,276 to 2,182 s each on 16 vCPUs (AMD EPYC, Intel Xeon).", "HSE06 single point with a core hole, in VASP, from a semilocal warm-up, 9 runs (144 atoms): 953 to 1,933 s each on 16 vCPUs (AMD EPYC, Intel Xeon).", "PBEsol single points without a core hole and with each, in VASP, from a semilocal warm-up, 4 runs (144 atoms): 362 to 1,262 s each on 16 vCPUs (AMD EPYC, Intel Xeon).", "PBEsol single point without a core hole, in VASP, from a semilocal warm-up (144 atoms): 122 s on 16 vCPUs (AMD EPYC)."]}